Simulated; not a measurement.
{"formula": "Tl2SeBr2Cl4", "space_group": "I4/m", "property": "Bader charges", "method": {"name": "r²SCAN+rVV10, with Bader's analysis of the density", "program": "our DFT code", "known_error": "In our tests on over 100 crystals, our DFT code's and VASP's mean charges of an element differed by 0.01 e in the median, and by about 0.3 e at most, in perchlorates, where our DFT code's match a calculation with all the electrons."}, "notes": ["A Bader charge is not an oxidation state: in a salt it's usually smaller, and in an alloy it also counts how the atoms share the space.", "Our own script averages the atoms' charges, and gives any maximum of the density on a bond between two like atoms of a non-metal or metalloid to those atoms.", "The values leave out spin–orbit coupling.", "The remaining notes are on the crystal's structure and ground state.", "Without spin–orbit coupling, the gap in r²SCAN+rVV10 of a halide of Tl or Pb is typically about 10% too narrow."], "structure": {"cell": {"a": 6.977, "c": 10.156}, "sites": [["Tl", "4d", 0, 0.5, 0.25], ["Se", "2a", 0, 0, 0], ["Br", "4e", 0, 0, 0.2533], ["Cl", "8h", 0.2245, 0.2624, 0]], "relaxed_in": "r²SCAN+rVV10", "starting_structure": "a calculated one, made by putting other elements into a structure from the Materials Project or the Crystallography Open Database and relaxing it with the learned potential PET-OMat"}, "values": {"mean_charges_e": {"Tl": 0.78, "Se": 1.14, "Br": -0.37, "Cl": -0.49}, "mean_basin_volumes_Å3": {"Tl": 30.1, "Se": 13.9, "Br": 31.4, "Cl": 27.6}}, "ground_state": {"method": "r²SCAN+rVV10", "program": "our DFT code", "energy_above_hull_meV_per_atom": 2, "magnetic_order": "none"}, "run_times": {"this_property": ["Our DFT code, r²SCAN+rVV10 single point with Bader charges (9 atoms, 200 k-points): 20 s on 4 vCPUs (Intel Xeon)."]}}